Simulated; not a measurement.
{"formula": "Ba3Sr2In4", "space_group": "P-3m1", "property": "orbital make-up of the electronic states", "method": {"name": "r²SCAN, with Löwdin's projections of the states", "program": "our DFT code", "known_error": "In our tests on 61 crystals, our DFT code and VASP agreed within 0.05 eV on a centre and 1 point on a share nine times in ten, but another choice of orbitals often changes a share by 10 to 60% of itself, and typically moves a centre by 0.1 eV, or by 0.3 for an early metal's d and 0.7 for a metal's p."}, "notes": ["Our DFT code projects the states on free atoms' orbitals, made orthogonal by Löwdin's method, and our own script averages over energy, so counts and shares are approximate.", "A shell's centre is the mean energy of the middle 80% of its filled states, over all its element's atoms, and its marks are the means around their 10% and 90% points. Its count includes its share of the bonds, so a formally empty shell has one too.", "Energies are from the Fermi level, and states are counted down to −17 eV. A shell may have gaps between its marks, so its centre is a mean and needn't be a level. Weight in a distant band can pull a mark far out, and the centre too.", "Densities of states are of both spins, and are converged to about 5%, except beside narrow peaks and in dips. Those at the Fermi level are averaged over about 0.1 eV, so beside a steep edge they take in its tail.", "The rest of the states lies in shells that aren't named, such as most elements' outer s, or in no orbital, as between the atoms. Most metals' empty p shells aren't projected on, so their neighbours' counts and shares take in part of that weight.", "The empty d shells of Ba and Sr are projected on for the shares, and not for the counts.", "The d shells of Ba and Sr are wide enough to take in part of the neighbours' states, so their weight at the Fermi level can be too high.", "These states are calculated without spin–orbit coupling, which would split Ba 5p and In 5p."], "structure": {"cell": {"a": 5.958, "c": 11.18}, "sites": [["Ba", "1a", 0, 0, 0], ["Ba", "2d", "1/3", "2/3", 0.4111], ["Sr", "2d", "1/3", "2/3", 0.7904], ["In", "2c", 0, 0, 0.356], ["In", "2d", "1/3", "2/3", 0.0982]], "relaxed_in": "r²SCAN", "starting_structure": "a calculated one from the Alexandria database"}, "values": {"filled_shells": {"Ba 5p": {"electrons_per_atom": 5.9, "centre_eV": -14.02, "lower_mark_eV": -14.4, "upper_mark_eV": -13.8}, "In 5s": {"electrons_per_atom": 1.6, "centre_eV": -4.97, "lower_mark_eV": -5.8, "upper_mark_eV": -3.2}, "In 5p": {"electrons_per_atom": 2.8, "centre_eV": -0.99, "lower_mark_eV": -3.6, "upper_mark_eV": -0.2}}, "states_at_the_fermi_level_per_eV_per_atom": 0.72, "mean_states_per_eV_per_atom_in_ranges_from_the_fermi_level": {"−1.5 to 0 eV": 0.88, "−0.3 to 0 eV": 0.77, "0 to 0.3 eV": 0.7, "0 to 1.5 eV": 0.62}, "shares_at_the_fermi_level_percent": {"In 5p": 50, "Ba 5d": 32, "Sr 4d": 11, "In 5s": 2, "the rest": 5}, "states_at_the_fermi_level_per_eV_per_atom_of_its_element": {"Ba 5d": 0.69, "Sr 4d": 0.36, "In 5s": 0.036, "In 5p": 0.81}}, "ground_state": {"method": "r²SCAN", "program": "our DFT code", "energy_above_hull_meV_per_atom": 59, "magnetic_order": "none"}, "notes_on_the_results": {"notes": ["Within 1.5 eV of the Fermi level the density of states, per eV and atom and averaged over about 0.1 eV, is highest (1.08) at −0.95 eV. It stays above half of that from −1.58 to +0.28 eV, which reaches beyond those 1.5 eV. Within 1.5 eV of the Fermi level it is lowest (0.32) at +0.35 eV."]}, "run_times": {"this_property": ["Our DFT code, r²SCAN single point with density of states, 2 runs (9 atoms, 196 k-points, 1,014-point k-mesh for the density of states): 22 to 28 s each on 16 vCPUs (AMD EPYC).", "Of these, the runs added for the analysis of the shells (methods run: r²SCAN) used 5.9 vCPU-minutes.", "Of these, the runs added for the analysis of the Fermi level (methods run: r²SCAN) used 7.5 vCPU-minutes.", "A calculation may also rest on runs that weren't added for it."]}}